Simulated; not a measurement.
{"formula": "Sc12Ir3Br16", "space_group": "P-1", "property": "relaxed structure and formation energy", "method": {"name": "r²SCAN+rVV10", "program": "dft", "known_error": "On crystals of molecules or chains in our tests, it missed measured formation enthalpies by 0.07 eV per atom and volumes by 3% on average. Its competing phases and elements may have used any of our builds. Put on one zero, their energies agreed within 0.13 meV per atom in nine of ten, but about one magnetic run in fifty ended in another state."}, "notes": ["A learned potential took the relaxation's first steps, and DFT finished it. No distortion of lower symmetry was looked for, except any that an order of spins or orbitals brings, so the crystal may be unstable against one.", "The values with spin–orbit coupling rest on a further run, with no atom moved and the spins started along c. All the others leave it out.", "The hull is built from a list of measured and predicted phases of these elements, in the same method. Most of those were relaxed by a learned potential and then loosely by DFT, which in a few left the potential's cell as it was.", "In our tests the cohesive energies of 22 transition metals missed by 0.4 eV per atom on average, and a compound carries its elements' errors in proportion.", "The states at the Fermi level are averaged over about 0.1 eV.", "A label such as Sc1 counts that element's sites, in the structure's order.", "The formation energy is relative to hcp Sc (ferromagnetic in r²SCAN+rVV10, unlike the real metal; the moments lower that metal by about 40 meV per Sc atom), fcc Ir and solid Br₂.", "Our list of phases has no other structure of this formula, so none was compared.", "Its band edges weren't searched for again with spin–orbit coupling, so its gap with that may be too wide. Its two gaps alone don't show whether spin–orbit coupling has inverted the bands.", "Without a U, r²SCAN+rVV10 can turn an insulating oxide or halide with moments into a metal.", "r²SCAN+rVV10 can give a metal moments that are too large, or that the real one lacks, and can choose the wrong order."], "caution": "Some of these results are doubtful; see the notes after them.", "structure": {"cell": {"a": 8.873, "b": 10.497, "c": 11.184, "alpha": 116.48, "beta": 102.13, "gamma": 101.84}, "sites": [["Sc", "2i", 0.0771, 0.7451, 0.844], ["Sc", "2i", 0.1379, 0.0367, 0.811], ["Sc", "2i", 0.2247, 0.9637, 0.1893], ["Sc", "2i", 0.286, 0.2564, 0.1561], ["Sc", "2i", 0.3947, 0.8401, 0.7477], ["Sc", "2i", 0.4546, 0.7902, 0.0236], ["Ir", "1a", 0, 0, 0], ["Ir", "2i", 0.3405, 0.0004, 0.999], ["Br", "2i", 0.0637, 0.7441, 0.5947], ["Br", "2i", 0.0771, 0.914, 0.3552], ["Br", "2i", 0.1621, 0.6569, 0.0369], ["Br", "2i", 0.1989, 0.4963, 0.296], ["Br", "2i", 0.3107, 0.3429, 0.9571], ["Br", "2i", 0.331, 0.569, 0.739], ["Br", "2i", 0.4009, 0.2574, 0.4053], ["Br", "2i", 0.4453, 0.0655, 0.6838]], "relaxed_in": "r²SCAN+rVV10", "before_relaxation": {"source": "a calculated one from the Materials Project", "space_group": "P-1", "cell": {"a": 8.93, "b": 10.846, "c": 11.515, "alpha": 116.7, "beta": 101.92, "gamma": 101.56}, "sites": [["Sc", "2i", 0.0791, 0.7526, 0.8471], ["Sc", "2i", 0.1395, 0.0372, 0.8169], ["Sc", "2i", 0.2219, 0.963, 0.1833], ["Sc", "2i", 0.2825, 0.2483, 0.153], ["Sc", "2i", 0.3975, 0.846, 0.7546], ["Sc", "2i", 0.4553, 0.7956, 0.0214], ["Ir", "1a", 0, 0, 0], ["Ir", "2i", 0.3402, 0.0002, 0.9993], ["Br", "2i", 0.0698, 0.7531, 0.6045], ["Br", "2i", 0.0755, 0.9195, 0.3481], ["Br", "2i", 0.1646, 0.664, 0.0343], ["Br", "2i", 0.1947, 0.4806, 0.2919], ["Br", "2i", 0.3109, 0.3355, 0.9621], ["Br", "2i", 0.3334, 0.5824, 0.7441], ["Br", "2i", 0.3992, 0.2485, 0.3953], ["Br", "2i", 0.4433, 0.0649, 0.6934]]}}, "values": {"formation_energy_eV_per_atom": -1.637, "energy_above_hull_meV_per_atom": 0, "cohesive_energy_eV_per_atom": 4.77, "band_gap_eV": 0.0, "states_at_fermi_level_per_eV_per_atom": 0.28, "unenhanced_sommerfeld_coefficient_mJ_per_K2_per_mol_of_atoms": 0.66, "density_g_per_cm3": 4.64, "volume_Å3_per_atom": 27.64, "magnetic_order": "ferromagnetic", "kind_of_order_is_decided_in_this_method": false, "net_moment_μB_per_formula_unit": 1.0, "formation_energy_with_spin_orbit_eV_per_atom": -1.636, "band_gap_with_spin_orbit_eV": 0.06, "dimensions_of_bonding": 1, "is_polar": false, "nearest_neighbours_Å": {"Sc–Br": 2.65, "Sc–Ir": 2.68}, "neighbours": {"Sc1 and Sc2": "4 Br (3 at 2.67 to 2.76 and 1 at 3.28 to 3.35 Å), 2 Ir at 2.68 to 2.79 Å and 5 Sc at 3.20 to 3.36 Å", "Sc3": "4 Br (1 at 2.65, 2 at 2.75 and 1 at 3.11 Å), 2 Ir at 2.69 and 2.80 Å and 5 Sc at 3.21 to 3.32 Å", "Sc4": "4 Br (3 at 2.68 to 2.78 and 1 at 3.18 Å), 2 Ir at 2.69 and 2.81 Å and 5 Sc at 3.21 to 3.33 Å", "Sc5 and Sc6": "4 Br at 2.74 to 2.79 Å, 2 Ir at 2.69 to 2.78 Å and 6 Sc at 3.31 to 3.36 Å", "Ir1": "8 Sc at 2.78 to 2.81 Å and 2 Ir at 3.02 Å", "Ir2": "8 Sc at 2.68 to 2.78 Å and 2 Ir at 2.83 and 3.02 Å", "Br1, Br3, Br5 and Br7": "3 Sc at 2.73 to 2.79 Å", "Br2 and Br4": "2 Sc at 2.65 to 2.68 Å (74° apart)", "Br6 and Br8": "4 Sc (2 at 2.74 to 2.76 and 2 at 3.11 to 3.35 Å, the nearest two 74° apart)"}, "lowest_mixture_of_other_formulas": [{"formula": "Sc19Ir4Br28", "space_group": "R3m", "share_of_atoms": 0.548, "formation_energy_eV_per_atom": -1.681, "structure_is_by_analogy": true}, {"formula": "Sc4IrBr5", "space_group": "P4_2/nnm", "share_of_atoms": 0.43, "formation_energy_eV_per_atom": -1.603, "structure_is_by_analogy": true}, {"formula": "ScIr", "space_group": "Pm-3m", "share_of_atoms": 0.021, "formation_energy_eV_per_atom": -1.105, "structure_is_from": "the Materials Project"}], "energy_above_that_mixture_meV_per_atom": -2}, "notes_on_the_results": {"notes": ["Through their 4 Br, Sc1 to Sc4 each share edges with 2 Sc, and corners with 4 Sc (Sc–Br–Sc 71 to 122°). Through their 4 Br, Sc5 and Sc6 each share edges with 4 Sc, and corners with 2 Sc (Sc–Br–Sc 74°). That count leaves out Ir.", "The strongest bonds, judged by their lengths, form chains, and the shortest contact between those is Br–Br at 3.54 Å.", "The relaxed crystal is itself among the listed phases, one from the Materials Project, and the Materials Project or the COD lists a sample in its space group.", "The magnetic order is undecided, since a rougher run with opposed spins, which are slight within the atomic spheres, ended near or below parallel spins and wasn't followed up.", "Any gap is under 0.05 eV. Its Fermi level lies less than 0.1 eV below a gap of about 0.9 eV, with 1 hole between them for every 31 atoms."]}, "run_times": {"relaxation_and_ground_state": ["The learned potential PET-MAD, first guess at the structure, which DFT may not use (31 atoms): 12 s on 4 vCPUs (AMD EPYC).", "r²SCAN+rVV10 single point, 10 runs: from 16 s (31 atoms, 36 k-points, light settings) to 1.9 min (31 atoms, 36 k-points, spin-polarised, light settings) on 16 vCPUs (AMD EPYC), summing to 7.5 min.", "r²SCAN+rVV10 relaxation, 3 runs (31 atoms): from 2.0 min (120 k-points, spin-polarised, 2 steps) to 3.9 min (60 k-points, spin-polarised, 8 steps) on 16 vCPUs (AMD EPYC), summing to 8.0 min.", "r²SCAN+rVV10 single point with band energies, 2 runs (31 atoms, 120 k-points, spin-polarised): 3.4 min (bands at 66 k-points) and 4.3 min (bands at 151 k-points) on 16 vCPUs (AMD EPYC).", "r²SCAN+rVV10 single point with density of states (31 atoms, 36 k-points, 288-point k-mesh for the density of states, spin-polarised): 4.5 min on 16 vCPUs (AMD EPYC).", "r²SCAN+rVV10+SOC single point with density of states (31 atoms, 36 k-points, 288-point k-mesh for the density of states): 54 min on 16 vCPUs (AMD EPYC).", "r²SCAN+rVV10+SOC single point with band energies (31 atoms, 36 k-points, bands at 16 k-points): 2.9 min on 16 vCPUs (AMD EPYC).", "Together these used 23 vCPU-hours."]}}